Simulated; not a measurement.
{"formula": "Pd4Zn2InSn", "space_group": "P4/mmm", "property": "optical response and colour of a metal", "method": {"name": "r²SCAN", "program": "dft", "known_error": "In our tests on 21 metals, its reflectance near 633 nm missed the measured one by 4 percentage points in the median, but by 19 to 28 in copper, TiN and AuAl₂, and in an earlier test by 38 in VN."}, "notes": ["The spectrum is that of independent particles, without local fields or spin–orbit coupling. The free electrons' damping isn't calculated, but taken as 0.1 eV. The transitions between bands are smeared by 0.1 eV, and their lifetimes, which would smooth peaks and dips, are left out.", "A reflectance is a flat surface's at normal incidence, and the colour is that of its mirror reflection in daylight. They and ε are means over polarisations. The film is free-standing and has that mean ε, and the sunlight is AM1.5G. The sphere is far smaller than the wavelength, and a value for a range is a mean over photon energy. The dip is the lowest clear local minimum from 390 to 750 nm, and its place is only rough.", "The lowest plasmon is taken as the first energy at which ε₁ rises through zero with an ε₂ under 2, or under 5 if that zero is sharp. The strongest peak of energy loss can lie far higher. Over 8 eV ε₁ often grazes zero, so the plasmon can be many eV wide, and another zero could have counted. Its energy hasn't been tested against measurement."], "structure": {"cell": {"a": 4.491, "c": 6.283}, "sites": [["Pd", "4i", 0, 0.5, 0.2469], ["Zn", "1a", 0, 0, 0], ["Zn", "1d", 0.5, 0.5, 0.5], ["In", "1b", 0, 0, 0.5], ["Sn", "1c", 0.5, 0.5, 0]], "relaxed_in": "r²SCAN", "starting_structure": "a calculated one from the Open Quantum Materials Database"}, "values": {"unscreened_plasma_energy_of_free_electrons_eV": 7.69, "least_unscreened_plasma_energy_over_polarisations_eV": 7.5, "polarisation_of_plasmon_and_onset": "none, as they are those of the mean ε", "lowest_plasmon_eV": 12.18, "interband_onset_eV": null, "reflectance_percent": {"450 nm": 35, "550 nm": 42, "633 nm": 75, "650 nm": 80}, "permittivity_at_633_nm": {"ε1": -6.6, "ε2": 3.1}, "dip_in_reflectance": {"wavelength_nm": 500, "reflectance_percent": 30}, "interband_ε2": {"0.5 eV": 29, "0.75 eV": 7.2, "1 eV": 3.1, "1.25 eV": 1.8, "1.5 eV": 1.3, "2 eV": 2.6, "3 eV": 7.8, "5 eV": 7.4}, "plasmonic_quality_−ε1/ε2_at_633_nm": 2.1, "colour_CIELAB": {"L*": 74, "a*": 22, "b*": 16, "C*": 27}, "sunlight_absorbed_by_an_opaque_piece_percent": 26, "daylight_through_a_10_nm_film_percent": 63, "width_of_hyperbolic_range_eV": 0.0, "absorption_of_a_small_sphere_in_water_um2_per_um3": {"400 to 700 nm": 34, "700 to 1350 nm": 1.5}, "mean_interband_ε2_from_800_to_2500_nm": 5.8}, "ground_state": {"method": "r²SCAN", "program": "dft", "energy_above_hull_meV_per_atom": 47, "magnetic_order": "none"}, "notes_on_the_results": {"notes": ["The free electrons' plasma energy is 7.69 eV (7.8 across c and 7.5 along c). The mean ε₁ first rises through zero at 2.40 eV, but with an ε₂ of 5.0 that is too damped to count as a plasmon. With such a loss a zero counts only if its width is under a fifth of its energy, and this one's width is 0.89 eV. The lowest zero that is sharp, or has little loss, is the plasmon at 12.18 eV.", "Up to 8 eV, the mean ε₂ of the transitions between bands has local peaks of 8.2 at 3.5 eV, 7.5 at 4.8 eV and 7.3 at 6.2 eV. It is already over 1 at 0.3 eV, the lowest energy that is looked at, so no onset is given. A clear window, in which it stays under 1 just above the plasmon, is looked for only where the plasmon lies under 5 eV.", "At 633 nm, depending on the polarisation, it reflects 74% across c and 77% along c, a contrast of 3 points.", "Between 0.5 and 5 eV, a small sphere of it in water absorbs with its most prominent peak at 2.13 eV, where its cross-section for each volume is 60 μm² per μm³ and ε is −3.6 + 3.5i for the polarisation that absorbs most. The sphere's plasmon needs ε₁ near −3.5 and a small ε₂.", "From 6.80 eV to 6.91 eV, ε₁ is negative for one polarisation and positive for another. But to count as hyperbolic it has to be larger in size than ε₂ in both, and no such range is 0.05 eV wide. Within that stretch it comes nearest at 6.86 eV, where ε is 0.17 + 6.7i across c and −0.16 + 6.8i along c."]}, "run_times": {"this_property": ["r²SCAN single point with independent-particle optics (8 atoms, 490 k-points, 245-point k-mesh for the optics, 123 bands, k·p interpolation between the k-points): 71 s on 4 vCPUs (AMD EPYC)."]}}